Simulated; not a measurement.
{"step": "SiI2CH2CHCH2* → SiICH2CHCH2* + I*", "face": "CoSi₂(111)", "about": "Part of a network of reactions for the thermal atomic layer deposition of CoSi2 on itself. The slab was cut from the crystal at rev-vdW-DF2's lattice (a = 5.349 Å), and is 10.7 Å thick, with its lowest 50% of atoms held and Si outermost. In rev-vdW-DF2 it had the lowest surface energy of 18 endings of 9 low-index faces that aren't polar, each in its smallest cell, at chemical potentials midway between those of the film's equilibria with its two neighbouring solids. In rev-vdW-DF2's tests of this slab with Cl, CO and an adatom, a finer k-mesh than the energies' moved an energy of adsorption by up to 0.02 eV (1.6%), a wider cell (where the site was the same) by 0.01 eV (1.2%), and more held layers by 0.09 eV (7.5%), where the percentages are of those energies' mean size.", "method": "Plane-wave PAW DFT in our DFT code. rev-vdW-DF2 made the structures and vibrations, from starts that learned potentials proposed, and r²SCAN+rVV10, optB88-vdW and RPBE are single points on those structures. optB88-vdW is close kin to rev-vdW-DF2, so their agreement shows little, and RPBE has no dispersion, so it binds large fragments too weakly. A star marks what is adsorbed. Each fragment is alone in its cell on a clean face, where a film that grows is crowded and rough. Energies are electronic, with no zero-point energy unless they say so. The slab is Co36Si72, with its lowest 54 atoms held, in a cell of 1.12 nm² by 27.5 Å, with a dipole correction. Its k-mesh is 2×2 shifted for structures and 3×3 shifted for energies, which are extrapolated from a Gaussian smearing of 0.2 eV. Each energy had a search for lower electronic states. rev-vdW-DF2's also tested for a magnet, and the other methods have spin only where it found one. Wavenumbers are with the slab held still, so by the reduced mass the stretch of a bond to one of its atoms is too low, by up to about half where that atom is much the lighter. Reactants and products are each at their lowest found, and apart, from runs that aren't among those timed here. Atoms count as bonded within 1.22 times the sum of their covalent radii plus 0.1 Å, and hollows of different stacking aren't told apart.", "search": "The learned potential PET-MAD began 18 scans and 40 guesses with the bonds half made, and refined the lowest, which it also tried at 24 other places. Another learned potential climbed from 32 copies of the lowest tops. DFT tried 4 of the lowest paths, and a lower one may exist. Moves between sites and conformers are taken to be faster than the step. One calculator jumped between all these structures, which is the likely cause of any warning on its trajectory's energy.", "known_errors": ["Against 15 barriers of small molecules on Ru, Rh, Ir and NiAl, derived from measurements (three are those of functionals that match molecular beams, one of them RPBE), the mean absolute error was 0.41 eV (46% of the mean size) in rev-vdW-DF2, 0.50 (55%) in r²SCAN+rVV10, 0.35 (39%) in optB88-vdW and 0.16 (18%) in RPBE. On average rev-vdW-DF2 put the 7 from the gas 0.56 eV (77%) too low, the 5 splittings on the surface 0.29 eV (31%) too low and the 3 recombinations 0.28 eV (22%) too high. In rev-vdW-DF2, 29 differences between them of over 0.2 eV (0.87 on average) were 58% off, and 86% had the right sign. So rev-vdW-DF2 missed our pass mark (0.2 eV and 25%, with differences under 50% off and 85% right in sign). RPBE met it. Trends between faces are barely tested. No measured case had a halogen, a precursor or a large ligand, or was on Mo or a silicide.", "A random 162 steps were searched again on PET-MAD alone, about three times as hard and from another seed. In rev-vdW-DF2 its top was over 0.1 eV lower (about 14% of a typical barrier) in 24, and that much higher in 11. Only 10 of the lower ones were converged saddles that lead to the products, and those were at most 0.5 eV lower.", "As a test of the program alone, VASP made r²SCAN+rVV10 single points on the same structures for 1099 steps of smaller fragments without spin. Its barriers differed from our DFT code's by a mean 0.004 eV (0.6% of their mean size), and by at most 0.03."], "outcome": "The top is a saddle that was converged on DFT's forces, with a negative curvature along its mode. DFT relaxations from its two sides gave the structures before and after it. Those could stop at 0.05 eV/Å, so either may be a shelf and no true minimum.", "top_above_the_reactants_eV": {"rev-vdW-DF2": 0.2, "r²SCAN+rVV10": 0.21, "optB88-vdW": 0.18, "RPBE": 0.22, "range": "0.04 eV, 20% of their mean size (0.03 eV without RPBE)"}, "reaction_energy_eV": {"rev-vdW-DF2": -0.26, "r²SCAN+rVV10": -0.32, "optB88-vdW": -0.26, "RPBE": -0.29, "range": "0.06 eV, 21% of their mean size (0.06 eV without RPBE)", "signs": "agree"}, "rates": {"about": "By transition-state theory, at kT/h over the highest in free energy of the top and the two sides, with no tunnelling, diffusion or count of equivalent paths. Where two fragments meet, a constant is per site, and is to be multiplied by both coverages. The adsorbate's atoms vibrate harmonically on a rigid slab, with imaginary modes and those under 50 cm⁻¹ raised to that, which understates the entropy of what is loosely bound.", "°C": [200, 300, 400], "forward": {"rev-vdW-DF2_zero_point_change_to_the_top_eV": -0.02, "rev-vdW-DF2_prefactor_over_the_top_at_300_°C_per_s": "3.3e+12", "log10_rate_constant_per_s": {"rev-vdW-DF2": [10.6, 10.9, 11.2], "r²SCAN+rVV10": [10.5, 10.9, 11.1], "optB88-vdW": [10.7, 11.1, 11.3], "RPBE": [10.4, 10.8, 11.0], "range": [0.3, 0.3, 0.3], "range_without_RPBE": [0.2, 0.2, 0.2]}}, "backward": {"rev-vdW-DF2_zero_point_change_to_the_top_eV": 0.0, "rev-vdW-DF2_prefactor_over_the_top_at_300_°C_per_s": "2.1e+12", "log10_rate_constant_per_s": {"rev-vdW-DF2": [7.5, 8.4, 9.0], "r²SCAN+rVV10": [6.7, 7.7, 8.4], "optB88-vdW": [7.7, 8.5, 9.1], "RPBE": [6.9, 7.9, 8.5], "range": [1.0, 0.8, 0.7], "range_without_RPBE": [1.0, 0.8, 0.7]}}}, "in_rev-vdW-DF2": {"apart": {"SiI2CH2CHCH2*": "C to 1 Co and 1 Si (×2); Si to 1 Co and 2 Si", "SiICH2CHCH2*": "C to 1 Co and 1 Si; C to 1 Si; Si to 1 Co and 1 Si", "I*": "I to 1 Co and 1 Si"}, "along_the_path": {"before": {"eV_against_the_top_on_the_structures_mesh": -0.1, "parting_Si9–I11_Å": 2.59, "bonded": "C to 1 Co and 1 Si; C to 1 Si; Si to 1 Co and 2 Si; I to 1 Si (×2)"}, "top": {"eV_against_the_top_on_the_structures_mesh": 0.0, "parting_Si9–I11_Å": 2.81, "bonded": "C to 1 Co and 1 Si; C to 1 Si; Si to 1 Co and 3 Si; I to 1 Si"}, "after": {"eV_against_the_top_on_the_structures_mesh": -0.45, "parting_Si9–I11_Å": 3.92, "bonded": "C to 1 Co and 1 Si; C to 1 Si; Si to 1 Co and 1 Si; I to 1 Co and 1 Si"}}, "at_the_top": {"bonds_to_the_slab_Å": {"C1–Co(s)": [2.19], "C1–Si(s)": [2.22], "C4–Si(s)": [1.94], "Si9–Co(s)": [2.22], "Si9–Si(s)": [2.81, 2.87, 2.92], "I11–Si(s)": [2.79]}, "own_bonds_Å": {"C1–C4": 1.55, "C4–C6": 1.53, "C6–Si9": 1.93, "Si9–I10": 2.52, "Si9–I11": 2.81}, "bader_charge_e": -0.93, "bader_charges_e": {"C1": -0.4, "C4": -0.54, "C6": -0.64, "Si9": 1.32, "I10": -0.45, "I11": -0.34}, "work_function_eV": {"clean": 5.15, "with_it": 4.63}, "d_band_centre_of_the_bonded_atoms_when_clean_eV": -1.26, "largest_move_of_a_slab_atom_Å": 0.22, "wavenumbers_cm-1": "20i 33 38 57 70 92 124 152 187 210 264 330 362 453 527 631 661 699 830 969 1008 1056 1069 1130 1175 1242 1362 1374 2816 2932 2939 2975 2995", "structure_Å": "C1 0.00 0.00 1.49; H2 1.05 0.04 1.87; H3 -0.50 -0.81 2.05; C4 -0.63 1.39 1.77; H5 -1.67 1.24 2.10; C6 0.15 2.26 2.76; H7 -0.53 2.89 3.35; H8 0.76 1.67 3.47; Si9 1.30 3.44 1.76; I10 3.39 3.68 3.16; I11 0.22 5.91 2.54; Co(s) -0.66 0.00 -0.60; Si(s) 1.26 -1.00 -0.04; Si(s) -0.73 2.25 0.03; Co(s) 1.24 3.36 -0.46; Si(s) 1.27 5.60 -0.03; Si(s) 3.19 2.22 -0.02"}}, "run_times": ["a search for a fragment's poses with the learned potential PET-MAD (119 atoms): 1,304 s on 16 vCPUs (AMD EPYC).", "a search for a step's saddles with the learned potential PET-MAD (119 atoms): 2,875 s on 16 vCPUs (AMD EPYC).", "rev-vdW-DF2 search for a saddle and its ends in our DFT code, with the learned potential PET-MAD choosing the steps, 4 runs (119 atoms): 511 to 1,232 s each on 16 vCPUs (AMD EPYC).", "rev-vdW-DF2 relaxation of a slab in our DFT code (108 atoms): 32 s on 16 vCPUs (AMD EPYC).", "rev-vdW-DF2 single point on a slab in our DFT code, with a search for lower electronic states, 3 runs (108 to 119 atoms): 19 to 256 s each on 16 vCPUs (AMD EPYC).", "r²SCAN+rVV10 single point on a slab in our DFT code, with a search for lower electronic states, 2 runs (108 to 119 atoms): 115 to 146 s each on 16 vCPUs (AMD EPYC).", "optB88-vdW single point on a slab in our DFT code, with a search for lower electronic states, 2 runs (108 to 119 atoms): 45 to 72 s each on 16 vCPUs (AMD EPYC).", "RPBE single point on a slab in our DFT code, with a search for lower electronic states, 2 runs (108 to 119 atoms): 34 to 67 s each on 16 vCPUs (AMD EPYC).", "searches for saddles and their ends with a learned potential, and not DFT (119 atoms): 31 s on one shared H100.", "rev-vdW-DF2 force constants of an adsorbate by finite differences in our DFT code, 2 runs (119 atoms): 529 to 847 s each on 16 vCPUs (AMD EPYC, Intel Xeon)."]}